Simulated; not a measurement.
{"series": "Reduction of Ru(III) with 1 × L, at a net charge of +2, to Ru(II), with no proton", "what_changes": "the ligand L", "about": "These values are gathered from the members' own records, and the series may have further members that aren't given here. A pair of members is compared in the methods that have both. The methods disagree on it if two put it in opposite orders, each by more than any stated margin, and it's otherwise too close to tell if one is within that margin. Signs are counted likewise. A percentage is null where the mean size is within the margin. Agreement between methods doesn't show that they're right.", "quantities": [{"quantity": "standard potential against the hydrogen electrode, in V, with 12 outer waters", "methods_and_checks": ["Single points in def2-TZVPD and SMD water, with any CCSD(T) in a local approximation (DLPNO) and near its basis limit, on B3LYP-D4's structures and vibrations of the lowest forms that a learned potential proposed, at 25 °C. Any CCSD(T) has ωB97M-V's outer waters. All methods share their arrangements, which scatter by about 6 kJ/mol a solute, so small differences between members may be chance. Against 76 potentials that were measured, or follow from measured constants, ωB97M-V's values with 12 outer waters were 0.20 V off on average (34% of their mean size), with a mean error of +0.12. The other methods' average misses were: PBE0-D3(BJ) 0.19, r²SCAN-D4 0.31, CCSD(T) 0.08 (on 12). Between like-charged cases that differ only in the ion or the ligand, the 104 changes were off by 35% of their measured mean size, and 96% of the 83 of 0.2 V or more had the right sign. Within one oxidation state, the 46 changes were off by 14% of their measured mean size, and 100% of the 35 of 0.2 V or more had the right sign. The check of ωB97M-V, whose marks were 0.3 V, 50% and 85%, was passed."], "members": [{"member": "5-aminotetrazolate", "note": "[Ru(CH₃N₅)(OH)(H₂O)₄]²⁺ + e⁻ ⇌ [Ru(CH₂N₅)(H₂O)₅]⁺.", "ωB97M-V": 0.13, "PBE0-D3(BJ)": 0.13, "r²SCAN-D4": -0.21}, {"member": "acetate", "note": "[Ru(C₂H₃O₂)(H₂O)₅]²⁺ + e⁻ ⇌ [Ru(C₂H₃O₂)(H₂O)₅]⁺. Its record lists a doubt.", "ωB97M-V": 0.16, "PBE0-D3(BJ)": 0.05, "r²SCAN-D4": -0.32}, {"member": "acetylacetonate", "note": "[Ru(C₅H₇O₂)(H₂O)₄]²⁺ + e⁻ ⇌ [Ru(C₅H₇O₂)(H₂O)₄]⁺. Its record lists a doubt.", "ωB97M-V": 0.06, "PBE0-D3(BJ)": 0.0, "r²SCAN-D4": -0.31}, {"member": "fluoride", "note": "[RuF(H₂O)₅]²⁺ + e⁻ ⇌ [RuF(H₂O)₅]⁺.", "ωB97M-V": 0.15, "PBE0-D3(BJ)": -0.01, "r²SCAN-D4": -0.33}, {"member": "glycinate", "note": "[Ru(C₂H₄NO₂)(H₂O)₄]²⁺ + e⁻ ⇌ [Ru(C₂H₄NO₂)(H₂O)₄]⁺.", "ωB97M-V": 0.21, "PBE0-D3(BJ)": 0.02, "r²SCAN-D4": -0.28}, {"member": "nitrate", "note": "[Ru(NO₃)(H₂O)₅]²⁺ + e⁻ ⇌ [Ru(NO₃)(H₂O)₅]⁺.", "ωB97M-V": 0.4, "PBE0-D3(BJ)": 0.27, "r²SCAN-D4": -0.04}, {"member": "phosphate", "note": "[Ru(H₂PO₄)(H₂O)₅]²⁺ + e⁻ ⇌ [Ru(H₂PO₄)(H₂O)₅]⁺.", "ωB97M-V": 0.06, "PBE0-D3(BJ)": -0.1, "r²SCAN-D4": -0.46}], "agreement": {"margin": 0.05, "all methods": {"on_each_member's_sign": {"agree": 0, "disagree": 6, "too_close_to_tell": 1}, "on_each_pair's_order": {"agree": 11, "disagree": 1, "too_close_to_tell": 9}}, "PBE0-D3(BJ) against ωB97M-V": {"on_each_member's_sign": {"agree": 2, "disagree": 1, "too_close_to_tell": 4}, "on_each_pair's_order": {"agree": 11, "disagree": 1, "too_close_to_tell": 9}, "mean_difference": -0.116, "mean_absolute_difference_as_percent_of_the_mean_size": 69.2, "mean_absolute_difference_in_changes_between_members_as_percent_of_their_mean_size": 60.7}, "r²SCAN-D4 against ωB97M-V": {"on_each_member's_sign": {"agree": 0, "disagree": 6, "too_close_to_tell": 1}, "on_each_pair's_order": {"agree": 11, "disagree": 1, "too_close_to_tell": 9}, "mean_difference": -0.446, "mean_absolute_difference_as_percent_of_the_mean_size": 266.7, "mean_absolute_difference_in_changes_between_members_as_percent_of_their_mean_size": 60.7}}}, {"quantity": "standard potential against the hydrogen electrode, in V, with no outer waters", "methods_and_checks": ["Single points in def2-TZVPD and SMD water, with any CCSD(T) in a local approximation (DLPNO) and near its basis limit, on B3LYP-D4's structures and vibrations of the lowest forms that a learned potential proposed, at 25 °C. Each species' form was chosen by ωB97M-V, allowing for outer waters, and so needn't be its lowest without them, or in another method. Against 76 potentials that were measured, or follow from measured constants, ωB97M-V's values with no outer waters were 0.47 V off on average (83% of their mean size), with a mean error of +0.43. The other methods' average misses were: PBE0-D3(BJ) 0.36, r²SCAN-D4 0.27, LC-ωPBE-D3(BJ) 0.44, CCSD(T) 0.29 (on 12). Between like-charged cases that differ only in the ion or the ligand, the 104 changes were off by 29% of their measured mean size, and 99% of the 83 of 0.2 V or more had the right sign. Within one oxidation state, the 46 changes were off by 18% of their measured mean size, and 100% of the 35 of 0.2 V or more had the right sign. The check of ωB97M-V, whose marks were 0.3 V, 50% and 85%, was missed."], "members": [{"member": "5-aminotetrazolate", "note": "[Ru(CH₃N₅)(OH)(H₂O)₄]²⁺ + e⁻ ⇌ [Ru(CH₂N₅)(H₂O)₅]⁺.", "ωB97M-V": 0.57, "PBE0-D3(BJ)": 0.24, "r²SCAN-D4": -0.01, "LC-ωPBE-D3(BJ)": 0.25}, {"member": "acetate", "note": "[Ru(C₂H₃O₂)(H₂O)₅]²⁺ + e⁻ ⇌ [Ru(C₂H₃O₂)(H₂O)₅]⁺. Its record lists a doubt.", "ωB97M-V": 0.65, "PBE0-D3(BJ)": 0.27, "r²SCAN-D4": -0.01, "LC-ωPBE-D3(BJ)": 0.31}, {"member": "acetylacetonate", "note": "[Ru(C₅H₇O₂)(H₂O)₄]²⁺ + e⁻ ⇌ [Ru(C₅H₇O₂)(H₂O)₄]⁺. Its record lists a doubt.", "ωB97M-V": 0.5, "PBE0-D3(BJ)": 0.19, "r²SCAN-D4": -0.04, "LC-ωPBE-D3(BJ)": 0.21}, {"member": "fluoride", "note": "[RuF(H₂O)₅]²⁺ + e⁻ ⇌ [RuF(H₂O)₅]⁺.", "ωB97M-V": 0.51, "PBE0-D3(BJ)": 0.14, "r²SCAN-D4": -0.15, "LC-ωPBE-D3(BJ)": 0.17}, {"member": "glycinate", "note": "[Ru(C₂H₄NO₂)(H₂O)₄]²⁺ + e⁻ ⇌ [Ru(C₂H₄NO₂)(H₂O)₄]⁺.", "ωB97M-V": 0.56, "PBE0-D3(BJ)": 0.21, "r²SCAN-D4": -0.07, "LC-ωPBE-D3(BJ)": 0.24}, {"member": "nitrate", "note": "[Ru(NO₃)(H₂O)₅]²⁺ + e⁻ ⇌ [Ru(NO₃)(H₂O)₅]⁺.", "ωB97M-V": 1.01, "PBE0-D3(BJ)": 0.67, "r²SCAN-D4": 0.4, "LC-ωPBE-D3(BJ)": 0.7}, {"member": "phosphate", "note": "[Ru(H₂PO₄)(H₂O)₅]²⁺ + e⁻ ⇌ [Ru(H₂PO₄)(H₂O)₅]⁺.", "ωB97M-V": 0.77, "PBE0-D3(BJ)": 0.4, "r²SCAN-D4": 0.11, "LC-ωPBE-D3(BJ)": 0.45}], "agreement": {"margin": 0.05, "all methods": {"on_each_member's_sign": {"agree": 2, "disagree": 2, "too_close_to_tell": 3}, "on_each_pair's_order": {"agree": 14, "disagree": 0, "too_close_to_tell": 7}}, "PBE0-D3(BJ) against ωB97M-V": {"on_each_member's_sign": {"agree": 7, "disagree": 0}, "on_each_pair's_order": {"agree": 15, "disagree": 0, "too_close_to_tell": 6}, "mean_difference": -0.35, "mean_absolute_difference_as_percent_of_the_mean_size": 53.6, "mean_absolute_difference_in_changes_between_members_as_percent_of_their_mean_size": 15.0}, "r²SCAN-D4 against ωB97M-V": {"on_each_member's_sign": {"agree": 2, "disagree": 2, "too_close_to_tell": 3}, "on_each_pair's_order": {"agree": 14, "disagree": 0, "too_close_to_tell": 7}, "mean_difference": -0.62, "mean_absolute_difference_as_percent_of_the_mean_size": 95.0, "mean_absolute_difference_in_changes_between_members_as_percent_of_their_mean_size": 26.6}, "LC-ωPBE-D3(BJ) against ωB97M-V": {"on_each_member's_sign": {"agree": 7, "disagree": 0}, "on_each_pair's_order": {"agree": 16, "disagree": 0, "too_close_to_tell": 5}, "mean_difference": -0.32, "mean_absolute_difference_as_percent_of_the_mean_size": 49.0, "mean_absolute_difference_in_changes_between_members_as_percent_of_their_mean_size": 9.8}}}]}